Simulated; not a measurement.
{"material": "HfGa₃ on AlGaN₂(10-10)", "family": "contacts to nitride semiconductors", "design": {"semiconductor": "AlGaN2", "face": "(10-10)", "contact": "HfGa3"}, "name": "HfGa₃ on AlGaN₂(10-10)", "semiconductor": "AlGaN2", "semiconductor_face": "(10-10)", "contact": "HfGa3", "contact_structure": "relaxed from COD 1522705", "contact_space_group": "I4/mmm", "spin": "none, so any magnetic order is left out", "terminating_element": null, "segregated_element": null, "method": "Periodic cells of alternating semiconductor and contact, each with two interfaces and its own orientation of the contact, which takes the strain. The learned potential PET-MAD chose each cell's endings and arrangement. Our DFT code then relaxed all but the semiconductor's middle in r²SCAN (PAW, 480 eV). A barrier joins r²SCAN's Fermi level to the bulk's HSE06 band edges through the electrostatic potential in that middle, with spin–orbit coupling in the valence edge. It is the named face's, and the interface energy is the mean of that face's and the opposite one's. The interface energy is against the bulk semiconductor and the strained contact, whose strain energy is the learned potential's, at the chemical potentials given, which are in the middle of any range that is left free, and against the pure element for any added atoms. That with no reservoir has each cell at the potentials that favour it least, of those that the two crystals allow with the difference between the two mixed elements held as given. A relaxation has settled once its forces are under 0.12 eV/Å and the next step promises under 0.03 eV, or once they are under 0.35 eV/Å and two steps have gained under 0.03 eV.", "check_against_measurements": {"summary": "This method failed its comparison with measurements on such contacts. Against published electron barriers of 13 contacts on GaN and AlN, it was 1.16 eV off (root mean square), though studies of n-type and p-type layers differ by more than that among themselves. Within one study, the difference between two contacts was 1.00 eV off, which is worse than the 0.42 eV of predicting none. AlGaN₂, BN, most compounds and interface energies are unchecked. That comparison came before the search was made to favour stoichiometric faces, and a rerun of most of its cases was still worse than predicting none. The calculated gaps of GaN and AlN are 3.15 and 5.61 eV, against a measured 3.43 (Liu et al., MRS Proceedings) and 6.02 (Physical Review B 82, 075208, 2010). So these values are this method's, and aren't known to be a real contact's.", "properties": {}}, "notes": ["this face is nonpolar, but the ordered crystal's two sides differ, so the barrier is one side's, and is rough, as the potential's slope in the semiconductor's middle is followed in a straight line to the face", "every interface is clean and at 0 K; the search lets the outer 3 to 4 Å of each crystal mix, which for a reactive metal can take up most or all of the contact, as that may be only 11 Å thick", "the search is short and can miss the lowest arrangement, and the barriers have no image lowering or band bending", "the k-mesh is shifted to leave out the zone's centre, so states at a band's very edge aren't sampled; a negative barrier means that the Fermi level lies in the band, and its size is rough", "VASP supplied the band edges' small steps from the k-mesh to the true extrema, and the spin–orbit shift", "the two mixed elements' chemical potentials differ as the energies of formation of AlN and GaN do, or as nearly as the contact allows", "in choosing the cells, any more or less N than a stoichiometric face has was priced at whichever end of the semiconductor's range of chemical potentials favours it least", "AlGaN₂ is an ordered crystal, which stands for the alloy with equal parts"], "caution": "Some of these results are doubtful; see the notes after them.", "electron_barrier_eV": 1.26, "hole_barrier_eV": 2.92, "hse06_band_gap_eV": 4.18, "interface_energy_J_per_m2": 0.95, "interface_energy_with_no_reservoir_J_per_m2": 1.41, "values_are": "means over the cells", "cells_without_a_result": 0, "barrier_standard_error_eV": 0.27, "barrier_standard_error_is": "from the 0.27 eV by which such a contact's cells usually scatter", "chemical_potentials_against_the_elements_eV": {"Al": -2.23, "Ga": -0.28, "N": -1.02, "Hf": -0.82}, "cells": [{"contact_face": "(110)", "contact_strains_percent": [1.8, -4.0], "area_angstrom2": 48.1, "formula": "Al27Ga59Hf13N57", "electron_barrier_eV": 1.26, "hole_barrier_eV": 2.92, "interface_energy_J_per_m2": 0.95, "rough_electron_barrier_at_the_opposite_face_eV": 1.54, "k_mesh": [6, 4, 1], "largest_force_eV_per_angstrom": 0.093, "relaxation_settled": true, "thickest_mixed_layer_angstrom": 2.2, "contact_atoms": 44, "contact_atoms_over_3.6_angstrom_from_the_semiconductors": 28, "structure_from_the_learned_potential": {"lattice_angstrom": [[0.0, 5.098, 0.0], [-9.436, 0.0, 0.0], [3.409, -0.942, 41.441]], "species": ["Hf", "Ga", "Hf", "Ga", "Ga", "Ga", "Ga", "Ga", "Ga", "Ga", "Ga", "Hf", "Hf", "Ga", "Ga", "N", "N", "N", "Hf", "N", "Al", "N", "N", "Al", "Al", "Ga", "Ga", "N", "N", "N", "Ga", "N", "N", "Al", "Al", "Al", "N", "N", "Ga", "N", "N", "Ga", "Ga", "Al", "N", "Al", "N", "Al", "N", "Ga", "N", "Ga", "N", "Ga", "N", "Al", "N", "Al", "N", "Al", "N", "Ga", "N", "Ga", "N", "Ga", "N", "Al", "N", "Al", "N", "Al", "N", "Ga", "N", "Ga", "N", "Ga", "N", "Al", "N", "Al", "N", "Al", "N", "Ga", "N", "Ga", "N", "Ga", "N", "Al", "N", "Al", "N", "Al", "N", "Ga", "N", "Ga", "N", "Ga", "N", "Al", "Al", "Al", "N", "N", "N", "N", "N", "Ga", "N", "Ga", "Ga", "Al", "Al", "Al", "N", "N", "N", "N", "N", "Ga", "N", "Hf", "Hf", "Ga", "Ga", "Ga", "Ga", "Ga", "Ga", "Hf", "Ga", "Hf", "Ga", "Ga", "Ga", "Ga", "Hf", "Hf", "Ga", "Ga", "Ga", "Ga", "Ga", "Ga", "Hf", "Hf", "Ga", "Ga", "Ga", "Ga", "Ga", "Ga"], "cartesian_positions_angstrom": [[-8.419, 4.371, -18.118], [-1.27, 3.006, -17.95], [-3.749, 1.913, -18.038], [-6.106, 0.608, -17.837], [-6.199, 3.144, -16.964], [-8.448, 1.735, -16.978], [-3.751, 4.566, -16.913], [-1.248, 0.336, -16.7], [-2.263, 2.488, -15.578], [-8.39, 3.244, -15.104], [-4.625, 3.216, -15.041], [-8.076, 0.645, -14.332], [-4.494, 0.698, -14.299], [-1.51, 4.768, -14.255], [-6.451, 2.807, -13.335], [-6.297, 0.712, -13.217], [-2.941, 0.605, -13.049], [-0.154, 0.671, -13.035], [-1.566, 2.296, -12.855], [-6.3, 3.242, -11.463], [-6.291, 5.138, -11.388], [-3.006, 3.134, -11.401], [-0.138, 3.154, -11.394], [-3.104, 5.017, -11.297], [-0.027, 5.034, -11.293], [-4.67, 2.528, -10.569], [-7.919, 2.536, -10.546], [-4.706, 0.555, -10.496], [-7.868, 0.564, -10.483], [-1.57, 0.569, -10.368], [-1.572, 2.538, -10.198], [-4.712, 3.193, -8.72], [-7.872, 3.198, -8.706], [-4.721, 5.094, -8.648], [-7.857, 5.097, -8.641], [-1.571, 5.109, -8.54], [-1.573, 3.228, -8.485], [-6.288, 0.574, -7.748], [-6.289, 2.544, -7.771], [-3.169, 0.582, -7.711], [-9.413, 0.583, -7.708], [-3.197, 2.541, -7.685], [-9.388, 2.542, -7.68], [-6.29, 0.008, -5.909], [-6.291, 3.205, -5.944], [-3.152, 0.009, -5.884], [-3.156, 3.216, -5.895], [-9.428, 0.009, -5.882], [-9.427, 3.217, -5.892], [-7.864, 2.55, -4.994], [-7.864, 0.584, -4.994], [-4.718, 2.55, -4.994], [-4.718, 0.584, -4.994], [-1.573, 2.55, -4.994], [-1.573, 0.584, -4.994], [-4.718, 0.012, -3.178], [-4.718, 3.217, -3.178], [-1.573, 0.012, -3.178], [-1.573, 3.217, -3.178], [-7.864, 0.012, -3.178], [-7.864, 3.217, -3.178], [-6.291, 2.55, -2.27], [-6.291, 0.584, -2.27], [-3.145, 2.55, -2.27], [-3.145, 0.584, -2.27], [-9.436, 2.55, -2.27], [-9.436, 0.584, -2.27], [-3.145, 0.012, -0.454], [-3.145, 3.217, -0.454], [-9.436, 0.012, -0.454], [-9.436, 3.217, -0.454], [-6.291, 0.012, -0.454], [-6.291, 3.217, -0.454], [-4.718, 2.55, 0.454], [-4.718, 0.584, 0.454], [-1.573, 2.55, 0.454], [-1.573, 0.584, 0.454], [-7.864, 2.55, 0.454], [-7.864, 0.584, 0.454], [-1.573, 0.012, 2.27], [-1.573, 3.217, 2.27], [-7.864, 0.012, 2.27], [-7.864, 3.217, 2.27], [-4.718, 0.012, 2.27], [-4.718, 3.217, 2.27], [-3.145, 2.55, 3.178], [-3.145, 0.584, 3.178], [-9.436, 2.55, 3.178], [-9.436, 0.584, 3.178], [-6.291, 2.55, 3.178], [-6.291, 0.584, 3.178], [-9.436, 0.012, 4.994], [-9.436, 3.217, 4.994], [-6.291, 0.012, 4.994], [-6.291, 3.217, 4.994], [-3.145, 0.012, 4.994], [-3.145, 3.217, 4.994], [-1.575, 2.552, 5.886], [-1.575, 0.59, 5.901], [-7.858, 2.551, 5.89], [-7.859, 0.587, 5.905], [-4.72, 2.556, 5.896], [-4.721, 0.59, 5.91], [-1.576, 5.108, 7.686], [-7.854, 5.101, 7.691], [-4.725, 5.111, 7.698], [-1.581, 3.216, 7.73], [-7.84, 3.208, 7.742], [-4.729, 3.22, 7.754], [-9.432, 0.577, 8.577], [-3.16, 0.606, 8.6], [-9.432, 2.532, 8.584], [-6.285, 0.578, 8.638], [-3.153, 2.564, 8.629], [-6.281, 2.538, 8.66], [-9.418, 5.089, 10.353], [-3.143, 0.07, 10.367], [-6.325, 5.127, 10.422], [-9.424, 3.204, 10.423], [-3.135, 3.243, 10.496], [-6.287, 3.177, 10.573], [-1.551, 0.642, 11.148], [-7.89, 0.534, 11.286], [-1.555, 2.58, 11.392], [-4.73, 0.299, 11.418], [-7.91, 2.53, 11.687], [-4.664, 3.315, 11.91], [-1.706, 0.22, 12.977], [-5.055, 0.901, 13.426], [-7.536, 4.88, 13.528], [-0.43, 3.147, 13.819], [-3.004, 2.229, 14.085], [-5.215, 3.856, 14.924], [-7.37, 2.224, 15.029], [-0.123, 0.664, 15.061], [-2.681, 4.722, 15.275], [-7.408, 4.745, 16.494], [-2.696, 2.156, 16.596], [-0.322, 3.395, 16.489], [-5.071, 0.964, 16.516], [-0.336, 0.901, 17.868], [-5.05, 3.46, 17.814], [-2.676, 4.709, 17.939], [-7.423, 2.207, 17.824], [-0.327, 3.456, 19.216], [-5.06, 0.901, 19.172], [-2.689, 2.172, 19.263], [-7.415, 4.739, 19.21], [-2.692, 4.725, 20.63], [-7.422, 2.184, 20.627], [-5.05, 3.44, 20.584], [-0.329, 0.903, 20.643], [-2.673, 2.178, 21.902], [-7.419, 4.722, 21.947], [-5.036, 0.889, 21.858], [-0.334, 3.476, 21.932]]}, "structure_relaxed_in_r2scan": {"lattice_angstrom": [[0.0, 5.098, 0.0], [-9.436, 0.0, 0.0], [3.655, -1.064, 41.493]], "species": ["Hf", "Ga", "Hf", "Ga", "Ga", "Ga", "Ga", "Ga", "Ga", "Ga", "Ga", "Hf", "Hf", "Ga", "Ga", "N", "N", "N", "Hf", "N", "Al", "N", "N", "Al", "Al", "Ga", "Ga", "N", "N", "N", "Ga", "N", "N", "Al", "Al", "Al", "N", "N", "Ga", "N", "N", "Ga", "Ga", "Al", "N", "Al", "N", "Al", "N", "Ga", "N", "Ga", "N", "Ga", "N", "Al", "N", "Al", "N", "Al", "N", "Ga", "N", "Ga", "N", "Ga", "N", "Al", "N", "Al", "N", "Al", "N", "Ga", "N", "Ga", "N", "Ga", "N", "Al", "N", "Al", "N", "Al", "N", "Ga", "N", "Ga", "N", "Ga", "N", "Al", "N", "Al", "N", "Al", "N", "Ga", "N", "Ga", "N", "Ga", "N", "Al", "Al", "Al", "N", "N", "N", "N", "N", "Ga", "N", "Ga", "Ga", "Al", "Al", "Al", "N", "N", "N", "N", "N", "Ga", "N", "Hf", "Hf", "Ga", "Ga", "Ga", "Ga", "Ga", "Ga", "Hf", "Ga", "Hf", "Ga", "Ga", "Ga", "Ga", "Hf", "Hf", "Ga", "Ga", "Ga", "Ga", "Ga", "Ga", "Hf", "Hf", "Ga", "Ga", "Ga", "Ga", "Ga", "Ga"], "cartesian_positions_angstrom": [[-8.691, 4.514, -18.116], [-1.524, 3.13, -17.926], [-4.029, 2.052, -18.018], [-6.371, 0.743, -17.877], [-6.476, 3.316, -16.984], [-8.686, 1.892, -16.961], [-3.999, 4.694, -16.944], [-1.443, 0.445, -16.594], [-2.516, 2.58, -15.558], [-8.472, 3.266, -14.953], [-4.845, 3.28, -15.124], [-8.054, 0.673, -14.329], [-4.43, 0.773, -14.289], [-1.392, 4.674, -14.198], [-6.436, 2.789, -13.325], [-6.252, 0.718, -13.216], [-2.917, 0.582, -13.02], [-0.088, 0.712, -13.002], [-1.566, 2.252, -12.935], [-6.282, 3.245, -11.45], [-6.268, 5.141, -11.402], [-2.989, 3.131, -11.378], [-0.116, 3.175, -11.356], [-3.078, 5.008, -11.294], [-0.005, 5.043, -11.288], [-4.648, 2.527, -10.582], [-7.907, 2.545, -10.56], [-4.688, 0.558, -10.482], [-7.839, 0.577, -10.467], [-1.548, 0.574, -10.35], [-1.548, 2.544, -10.224], [-4.703, 3.194, -8.707], [-7.858, 3.201, -8.69], [-4.711, 5.095, -8.659], [-7.843, 5.101, -8.651], [-1.559, 5.107, -8.554], [-1.565, 3.224, -8.48], [-6.276, 0.577, -7.736], [-6.279, 2.545, -7.777], [-3.157, 0.581, -7.704], [-9.402, 0.585, -7.7], [-3.183, 2.54, -7.696], [-9.382, 2.544, -7.69], [-6.288, 0.007, -5.918], [-6.289, 3.203, -5.933], [-3.152, 0.007, -5.894], [-3.155, 3.212, -5.887], [-9.427, 0.008, -5.892], [-9.426, 3.214, -5.883], [-7.864, 2.55, -4.994], [-7.864, 0.584, -4.994], [-4.718, 2.55, -4.994], [-4.718, 0.584, -4.994], [-1.573, 2.55, -4.994], [-1.573, 0.584, -4.994], [-4.718, 0.012, -3.178], [-4.718, 3.217, -3.178], [-1.573, 0.012, -3.178], [-1.573, 3.217, -3.178], [-7.864, 0.012, -3.178], [-7.864, 3.217, -3.178], [-6.291, 2.55, -2.27], [-6.291, 0.584, -2.27], [-3.145, 2.55, -2.27], [-3.145, 0.584, -2.27], [-9.436, 2.55, -2.27], [-9.436, 0.584, -2.27], [-3.145, 0.012, -0.454], [-3.145, 3.217, -0.454], [-9.436, 0.012, -0.454], [-9.436, 3.217, -0.454], [-6.291, 0.012, -0.454], [-6.291, 3.217, -0.454], [-4.718, 2.55, 0.454], [-4.718, 0.584, 0.454], [-1.573, 2.55, 0.454], [-1.573, 0.584, 0.454], [-7.864, 2.55, 0.454], [-7.864, 0.584, 0.454], [-1.573, 0.012, 2.27], [-1.573, 3.217, 2.27], [-7.864, 0.012, 2.27], [-7.864, 3.217, 2.27], [-4.718, 0.012, 2.27], [-4.718, 3.217, 2.27], [-3.145, 2.55, 3.178], [-3.145, 0.584, 3.178], [-9.436, 2.55, 3.178], [-9.436, 0.584, 3.178], [-6.291, 2.55, 3.178], [-6.291, 0.584, 3.178], [-9.436, 0.012, 4.994], [-9.436, 3.217, 4.994], [-6.291, 0.012, 4.994], [-6.291, 3.217, 4.994], [-3.145, 0.012, 4.994], [-3.145, 3.217, 4.994], [-1.577, 2.552, 5.899], [-1.578, 0.592, 5.883], [-7.856, 2.551, 5.908], [-7.858, 0.588, 5.891], [-4.72, 2.556, 5.917], [-4.721, 0.591, 5.896], [-1.583, 5.116, 7.688], [-7.854, 5.107, 7.7], [-4.731, 5.119, 7.704], [-1.587, 3.222, 7.714], [-7.833, 3.212, 7.732], [-4.729, 3.225, 7.751], [-9.44, 0.588, 8.54], [-3.166, 0.622, 8.58], [-9.434, 2.539, 8.592], [-6.282, 0.587, 8.624], [-3.15, 2.582, 8.66], [-6.281, 2.548, 8.7], [-9.434, 5.1, 10.338], [-3.161, 0.093, 10.368], [-6.328, 5.135, 10.437], [-9.429, 3.221, 10.378], [-3.128, 3.27, 10.486], [-6.276, 3.194, 10.573], [-1.562, 0.657, 11.124], [-7.909, 0.593, 11.199], [-1.545, 2.594, 11.452], [-4.736, 0.333, 11.427], [-7.934, 2.535, 11.664], [-4.637, 3.327, 11.939], [-1.8, 0.073, 12.911], [-5.037, 0.907, 13.463], [-7.474, 4.85, 13.706], [-0.333, 3.257, 13.795], [-2.846, 2.245, 13.983], [-5.118, 3.736, 14.937], [-7.33, 2.224, 15.007], [-0.227, 0.872, 15.005], [-2.666, 4.747, 15.285], [-7.4, 4.755, 16.468], [-2.694, 2.197, 16.546], [-0.292, 3.436, 16.51], [-5.06, 0.96, 16.504], [-0.33, 0.911, 17.848], [-5.043, 3.475, 17.832], [-2.691, 4.758, 17.963], [-7.413, 2.207, 17.829], [-0.321, 3.456, 19.226], [-5.077, 0.93, 19.188], [-2.675, 2.178, 19.25], [-7.41, 4.742, 19.238], [-2.698, 4.737, 20.661], [-7.424, 2.184, 20.673], [-5.05, 3.437, 20.609], [-0.341, 0.916, 20.658], [-2.682, 2.192, 21.886], [-7.429, 4.723, 21.987], [-5.035, 0.883, 21.885], [-0.338, 3.485, 21.949]]}}], "notes_on_the_results": {"notes": ["in its cell the two crystals have mixed, so the interface isn't abrupt: the barrier there is that of the mixed layer found, and not of the contact's own crystal and face, and the interface energy includes the heat of that reaction, as far as this thin cell and short search let it go", "the search could add or remove atoms at the chemical potentials given, as if from a reservoir, and the interface energy includes what that gained; had the two crystals been their only source, with pure elements left over or the alloy's proportions shifted, the same cells would give 1.41 J/m², or less if those elements reacted in turn"]}, "run_times": ["structure search with the learned potential PET-MAD, 2 runs (150 to 156 atoms): 586 to 951 s each on 16 vCPUs (AMD EPYC, Intel Xeon).", "r²SCAN relaxation in our DFT code (156 atoms): 520 s on 16 vCPUs (AMD EPYC).", "r²SCAN single point in our DFT code (156 atoms): 1,965 s on 16 vCPUs (Intel Xeon)."]}